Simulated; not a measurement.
{"step": "NH3* + O* → NH2* + OH*", "face": "Ru(10-11)", "about": "Part of a network of reactions for the thermal atomic layer deposition of Ru on itself. The slab was cut from the crystal at rev-vdW-DF2's lattice (a = 2.711, c = 4.276 Å), and is 6.5 Å thick, with its lowest 50% of atoms held. In rev-vdW-DF2 its surface energy is 10% above that of the lowest face that was tried, (0001). In rev-vdW-DF2's tests of this slab with Cl, CO and an adatom, a finer k-mesh than the energies' moved an energy of adsorption by up to 0.02 eV (1.0%), a wider cell (where the site was the same) by 0.008 eV (0.4%), and more held layers by 0.09 eV (4.8%), where the percentages are of those energies' mean size.", "method": "Plane-wave PAW DFT in our DFT code. rev-vdW-DF2 made the structures and vibrations, from starts that learned potentials proposed, and r²SCAN+rVV10, optB88-vdW and RPBE are single points on those structures. optB88-vdW is close kin to rev-vdW-DF2, so their agreement shows little, and RPBE has no dispersion, so it binds large fragments too weakly. A star marks what is adsorbed. Each fragment is alone in its cell on a clean face, where a film that grows is crowded and rough. Energies are electronic, with no zero-point energy unless they say so. The slab is Ru56, with its lowest 28 atoms held, in a cell of 0.93 nm² by 22.5 Å, with a dipole correction. Its k-mesh is 2×2 shifted for structures and 3×3 for energies, which are extrapolated from a Gaussian smearing of 0.2 eV. Each energy had a search for lower electronic states. rev-vdW-DF2's also tested for a magnet, and the other methods have spin only where it found one. Wavenumbers are with the slab held still, so by the reduced mass the stretch of a bond to one of its atoms is too low, by up to about half where that atom is much the lighter. Reactants and products are each at their lowest found, and apart, from runs that aren't among those timed here. Atoms count as bonded within 1.22 times the sum of their covalent radii plus 0.1 Å, and hollows of different stacking aren't told apart.", "search": "The learned potential PET-MAD began 18 scans and 40 guesses with the bonds half made, and refined the lowest, which it also tried at 24 other places. Another learned potential climbed from 32 copies of the lowest tops. DFT tried 3 of the lowest paths, and a lower one may exist. Moves between sites and conformers are taken to be faster than the step. One calculator jumped between all these structures, which is the likely cause of any warning on its trajectory's energy.", "known_errors": ["Against 15 barriers of small molecules on Ru, Rh, Ir and NiAl, derived from measurements (three are those of functionals that match molecular beams, one of them RPBE), the mean absolute error was 0.41 eV (46% of the mean size) in rev-vdW-DF2, 0.50 (55%) in r²SCAN+rVV10, 0.35 (39%) in optB88-vdW and 0.16 (18%) in RPBE. On average rev-vdW-DF2 put the 7 from the gas 0.56 eV (77%) too low, the 5 splittings on the surface 0.29 eV (31%) too low and the 3 recombinations 0.28 eV (22%) too high. In rev-vdW-DF2, 29 differences between them of over 0.2 eV (0.87 on average) were 58% off, and 86% had the right sign. So rev-vdW-DF2 missed our pass mark (0.2 eV and 25%, with differences under 50% off and 85% right in sign). RPBE met it. Trends between faces are barely tested. No measured case had a halogen, a precursor or a large ligand, or was on Mo or a silicide.", "A random 162 steps were searched again on PET-MAD alone, about three times as hard and from another seed. In rev-vdW-DF2 its top was over 0.1 eV lower (about 14% of a typical barrier) in 24, and that much higher in 11. Only 10 of the lower ones were converged saddles that lead to the products, and those were at most 0.5 eV lower.", "As a test of the program alone, VASP made r²SCAN+rVV10 single points on the same structures for 1099 steps of smaller fragments without spin. Its barriers differed from our DFT code's by a mean 0.004 eV (0.6% of their mean size), and by at most 0.03."], "outcome": "The top is a saddle that was converged on DFT's forces, with a negative curvature along its mode. DFT relaxations from its two sides gave the structures before and after it. Those could stop at 0.05 eV/Å, so either may be a shelf and no true minimum.", "top_above_the_reactants_eV": {"rev-vdW-DF2": 0.96, "r²SCAN+rVV10": 0.97, "optB88-vdW": 0.94, "RPBE": 1.02, "range": "0.08 eV, 8% of their mean size (0.03 eV without RPBE)"}, "reaction_energy_eV": {"rev-vdW-DF2": 0.13, "r²SCAN+rVV10": 0.05, "optB88-vdW": 0.14, "RPBE": 0.33, "range": "0.28 eV, 172% of their mean size (0.09 eV without RPBE)", "signs": "agree"}, "rates": {"about": "By transition-state theory, at kT/h over the highest in free energy of the top and the two sides, with no tunnelling, diffusion or count of equivalent paths. Where two fragments meet, a constant is per site, and is to be multiplied by both coverages. The adsorbate's atoms vibrate harmonically on a rigid slab, with imaginary modes and those under 50 cm⁻¹ raised to that, which understates the entropy of what is loosely bound.", "°C": [200, 300, 400], "forward": {"rev-vdW-DF2_zero_point_change_to_the_top_eV": -0.11, "rev-vdW-DF2_prefactor_over_the_top_at_300_°C_per_s": "5.3e+11", "log10_rate_constant_per_s": {"rev-vdW-DF2": [2.7, 4.3, 5.4], "r²SCAN+rVV10": [2.6, 4.2, 5.3], "optB88-vdW": [3.0, 4.5, 5.6], "RPBE": [2.2, 3.8, 5.0], "range": [0.8, 0.7, 0.6], "range_without_RPBE": [0.4, 0.3, 0.3]}}, "backward": {"rev-vdW-DF2_zero_point_change_to_the_top_eV": -0.08, "rev-vdW-DF2_prefactor_over_the_top_at_300_°C_per_s": "6.7e+12", "log10_rate_constant_per_s": {"rev-vdW-DF2": [4.8, 6.2, 7.2], "r²SCAN+rVV10": [3.8, 5.4, 6.5], "optB88-vdW": [5.2, 6.5, 7.5], "RPBE": [6.3, 7.5, 8.3], "range": [2.5, 2.1, 1.8], "range_without_RPBE": [1.4, 1.1, 1.0]}}}, "in_rev-vdW-DF2": {"apart": {"NH3*": "N to 1 Ru", "O*": "O to 3 Ru", "NH2*": "N to 2 Ru", "OH*": "O to 3 Ru"}, "along_the_path": {"before": {"eV_against_the_top_on_the_structures_mesh": -0.56, "parting_N1–H4_Å": 1.03, "forming_H4–O5_Å": 2.04, "bonded": "N to 1 Ru; O to 2 Ru"}, "top": {"eV_against_the_top_on_the_structures_mesh": 0.0, "parting_N1–H4_Å": 1.5, "forming_H4–O5_Å": 1.08, "bonded": "N to 1 Ru; O to 2 Ru"}, "after": {"eV_against_the_top_on_the_structures_mesh": -0.51, "parting_N1–H4_Å": 2.69, "forming_H4–O5_Å": 0.97, "bonded": "N to 2 Ru; O to 2 Ru"}}, "at_the_top": {"bonds_to_the_slab_Å": {"N1–Ru(s)": [2.04], "O5–Ru(s)": [2.03, 2.03]}, "own_bonds_Å": {"N1–H2": 1.03, "N1–H3": 1.02, "H4–O5": 1.08}, "bader_charge_e": -0.8, "bader_charges_e": {"N1": -1.08, "H2": 0.36, "H3": 0.36, "H4": 0.57, "O5": -1.0}, "work_function_eV": {"clean": 5.2, "with_it": 4.83}, "d_band_centre_of_the_bonded_atoms_when_clean_eV": -1.38, "largest_move_of_a_slab_atom_Å": 0.16, "wavenumbers_cm-1": "244i 105 170 305 396 466 518 642 700 1127 1245 1475 1651 3336 3431", "structure_Å": "N1 0.00 0.00 2.03; H2 -0.76 0.14 2.70; H3 0.61 -0.74 2.39; H4 0.58 1.37 1.82; O5 0.73 2.37 1.44; Ru(s) -0.73 -0.26 0.14; Ru(s) 1.94 2.51 -0.18; Ru(s) -0.77 2.59 0.09"}}, "run_times": ["a search for a fragment's poses with the learned potential PET-MAD (60 atoms): 126 s on 16 vCPUs (Intel Xeon).", "a search for a step's saddles with the learned potential PET-MAD (61 atoms): 1,006 s on 16 vCPUs (Intel Xeon).", "rev-vdW-DF2 search for a saddle and its ends in our DFT code, with the learned potential PET-MAD choosing the steps (61 atoms): 1,244 s on 16 vCPUs (Intel Xeon).", "rev-vdW-DF2 relaxation of a slab in our DFT code (56 atoms): 27 s on 16 vCPUs (AMD EPYC).", "rev-vdW-DF2 single point on a slab in our DFT code, with a search for lower electronic states, 3 runs (56 to 61 atoms): 19 to 278 s each on 16 vCPUs (AMD EPYC).", "r²SCAN+rVV10 single point on a slab in our DFT code, with a search for lower electronic states, 2 runs (56 to 61 atoms): 123 to 134 s each on 16 vCPUs (AMD EPYC).", "optB88-vdW single point on a slab in our DFT code, with a search for lower electronic states, 2 runs (56 to 61 atoms): 33 to 45 s each on 16 vCPUs (AMD EPYC).", "RPBE single point on a slab in our DFT code, with a search for lower electronic states, 2 runs (56 to 61 atoms): 65 to 104 s each on 16 vCPUs (Intel Xeon).", "searches for saddles and their ends with a learned potential, and not DFT (61 atoms): 25 s on one shared H100.", "rev-vdW-DF2 force constants of an adsorbate by finite differences in our DFT code (61 atoms): 435 s on 16 vCPUs (Intel Xeon)."]}